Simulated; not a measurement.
{"series": "A free film of tetragonal (P4₂/nmc) Hf0.5Zr0.5O2 with (001) faces, with its lattice free, bare", "what_changes": "the thickness", "about": "These values are gathered from the members' own records, and the series may have further members that aren't given here. A pair of members is compared in the methods that have both. The methods disagree on it if two put it in opposite orders, each by more than any stated margin, and it's otherwise too close to tell if one is within that margin. Signs are counted likewise. A percentage is null where the mean size is within the margin. Agreement between methods doesn't show that they're right.", "quantities": [{"quantity": "the film's energy over the compound's usual crystal, in meV per cation", "methods_and_checks": ["Single points, in VASP unless another code is named, on r²SCAN+rVV10 structures that the learned potential PET-MAD searched, at 0 K with static nuclei. One-shot HSE06 is HSE06's energy and levels on r²SCAN+rVV10's orbitals, without self-consistency. r²SCAN+rVV10's bare surface energies, as means over Wulff shapes, against 17 measured on oxides, nearly all by calorimetry on powders: 28% off on average (our mark is 25%), and 7 are too large in size; the changes between them are 79% off (mark 50%), and 37 of 49 go the right way. This missed our marks. The measurements disagree too: monoclinic ZrO2 has 3.45 J/m² by its heat of solution (Radha et al., 2009), and 1.93 by that of adsorbing water (Drazin and Castro, 2015). r²SCAN+rVV10's shifts of the outer atoms, against 18 from diffraction on TiO2, Al2O3, MgO and ZnO: 64% off on average (our mark is 40%), and 12 are too large in size; 16 of 18 have the right sign. This missed our marks. A search with twice the effort, from another seed, found a lower form, by over 0.02 J/m², in 0 of 40 bare films that keep their phase. The largest gain was 0.00 J/m², or 0% of their mean surface energy. The records give the forms so found, but a film with no such start may have missed as much."], "members": [{"member": "2 layers", "r²SCAN+rVV10": 888.0, "r²SCAN": 712.9, "PBEsol": 668.0, "LDA": 857.4, "one-shot HSE06": 593.9, "HSE06": 595.0}, {"member": "4 layers", "note": "It has left its phase, as it was cut.", "r²SCAN+rVV10": 543.0, "r²SCAN": 448.5, "PBEsol": 420.8, "LDA": 519.1, "one-shot HSE06": 389.5, "HSE06": 389.3}, {"member": "6 layers", "note": "It has left its phase, as it was cut.", "r²SCAN+rVV10": 397.3, "r²SCAN": 333.1, "PBEsol": 311.4, "LDA": 378.9, "one-shot HSE06": 293.2, "HSE06": 292.7}, {"member": "8 layers", "note": "It has left its phase, as it was cut. The levels' k-mesh misses the film's lowest empty level, so its electron affinity and gap aren't given.", "r²SCAN+rVV10": 340.5, "r²SCAN": 303.7, "PBEsol": 287.4, "LDA": 323.7, "one-shot HSE06": 286.4, "HSE06": 285.9}], "agreement": {"margin": 8.0, "all methods": {"on_each_member's_sign": {"agree": 4, "disagree": 0}, "on_each_pair's_order": {"agree": 5, "disagree": 0, "too_close_to_tell": 1}}, "r²SCAN against r²SCAN+rVV10": {"on_each_member's_sign": {"agree": 4, "disagree": 0}, "on_each_pair's_order": {"agree": 6, "disagree": 0}, "mean_difference": -92.7, "mean_absolute_difference_as_percent_of_the_mean_size": 17.1, "mean_absolute_difference_in_changes_between_members_as_percent_of_their_mean_size": 24.9}, "PBEsol against r²SCAN+rVV10": {"on_each_member's_sign": {"agree": 4, "disagree": 0}, "on_each_pair's_order": {"agree": 6, "disagree": 0}, "mean_difference": -120.0, "mean_absolute_difference_as_percent_of_the_mean_size": 22.2, "mean_absolute_difference_in_changes_between_members_as_percent_of_their_mean_size": 30.0}, "LDA against r²SCAN+rVV10": {"on_each_member's_sign": {"agree": 4, "disagree": 0}, "on_each_pair's_order": {"agree": 6, "disagree": 0}, "mean_difference": -22.4, "mean_absolute_difference_as_percent_of_the_mean_size": 4.1, "mean_absolute_difference_in_changes_between_members_as_percent_of_their_mean_size": 2.6}, "one-shot HSE06 against r²SCAN+rVV10": {"on_each_member's_sign": {"agree": 4, "disagree": 0}, "on_each_pair's_order": {"agree": 5, "disagree": 0, "too_close_to_tell": 1}, "mean_difference": -151.0, "mean_absolute_difference_as_percent_of_the_mean_size": 27.9, "mean_absolute_difference_in_changes_between_members_as_percent_of_their_mean_size": 43.0}, "HSE06 against r²SCAN+rVV10": {"on_each_member's_sign": {"agree": 4, "disagree": 0}, "on_each_pair's_order": {"agree": 5, "disagree": 0, "too_close_to_tell": 1}, "mean_difference": -151.0, "mean_absolute_difference_as_percent_of_the_mean_size": 27.9, "mean_absolute_difference_in_changes_between_members_as_percent_of_their_mean_size": 42.7}}}, {"quantity": "the film's gap, in eV", "methods_and_checks": ["Single points, in VASP unless another code is named, on r²SCAN+rVV10 structures that the learned potential PET-MAD searched, at 0 K with static nuclei. One-shot HSE06 is HSE06's energy and levels on r²SCAN+rVV10's orbitals, without self-consistency. The crystals' ionisation energies in HSE06, one-shot or self-consistent, against 9 from photoemission on oxides and GaN: 7% off on average (our mark is 10%), and 3 are too large in size; the changes between them are 71% off (mark 50%), and 24 of 27 go the right way. This missed our marks. A search with twice the effort, from another seed, found a lower form, by over 0.02 J/m², in 0 of 40 bare films that keep their phase. The largest gain was 0.00 J/m², or 0% of their mean surface energy. The records give the forms so found, but a film with no such start may have missed as much. One-shot gaps are wider than self-consistent ones by 10% in TiO2, 32% in CeO2, and within 5% of them in our other compounds that had both."], "members": [{"member": "2 layers", "r²SCAN+rVV10": 5.31, "one-shot HSE06": 6.58, "HSE06": 6.47}, {"member": "4 layers", "note": "It has left its phase, as it was cut.", "r²SCAN+rVV10": 4.92, "one-shot HSE06": 6.19, "HSE06": 6.08}, {"member": "6 layers", "note": "It has left its phase, as it was cut.", "r²SCAN+rVV10": 4.82, "one-shot HSE06": 6.09, "HSE06": 5.97}, {"member": "8 layers", "note": "It has left its phase, as it was cut. The levels' k-mesh misses the film's lowest empty level, so its electron affinity and gap aren't given."}], "agreement": {"margin": 0.05, "all methods": {"on_each_member's_sign": {"agree": 3, "disagree": 0}, "on_each_pair's_order": {"agree": 3, "disagree": 0}}, "one-shot HSE06 against r²SCAN+rVV10": {"on_each_member's_sign": {"agree": 3, "disagree": 0}, "on_each_pair's_order": {"agree": 3, "disagree": 0}, "mean_difference": 1.27, "mean_absolute_difference_as_percent_of_the_mean_size": 25.3, "mean_absolute_difference_in_changes_between_members_as_percent_of_their_mean_size": 0.0}, "HSE06 against r²SCAN+rVV10": {"on_each_member's_sign": {"agree": 3, "disagree": 0}, "on_each_pair's_order": {"agree": 3, "disagree": 0}, "mean_difference": 1.16, "mean_absolute_difference_as_percent_of_the_mean_size": 23.1, "mean_absolute_difference_in_changes_between_members_as_percent_of_their_mean_size": 2.0}}}, {"quantity": "the mean strain of the free lattice, in per cent", "methods_and_checks": ["Single points, in VASP unless another code is named, on r²SCAN+rVV10 structures that the learned potential PET-MAD searched, at 0 K with static nuclei. One-shot HSE06 is HSE06's energy and levels on r²SCAN+rVV10's orbitals, without self-consistency. It hasn't been checked against measurements. A search with twice the effort, from another seed, found a lower form, by over 0.02 J/m², in 0 of 40 bare films that keep their phase. The largest gain was 0.00 J/m², or 0% of their mean surface energy. The records give the forms so found, but a film with no such start may have missed as much."], "members": [{"member": "2 layers", "r²SCAN+rVV10": 0.47}, {"member": "4 layers", "note": "It has left its phase, as it was cut.", "r²SCAN+rVV10": 0.94}, {"member": "6 layers", "note": "It has left its phase, as it was cut.", "r²SCAN+rVV10": 1.18}, {"member": "8 layers", "note": "It has left its phase, as it was cut. The levels' k-mesh misses the film's lowest empty level, so its electron affinity and gap aren't given.", "r²SCAN+rVV10": 0.63}]}]}